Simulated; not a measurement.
{"formula": "Fe5SiB2", "space_group": "I4/mcm", "property": "vacancy", "of": {"defect": "Fe vacancy", "site": ["Fe", "16l", 0.1682, 0.6682, 0.1381], "charge": 0}, "method": {"name": "r²SCAN supercell, relaxed in a fixed cell", "program": "dft", "known_error": "In 25 pure metals the vacancy's energy was 0.3 eV from the measured one on average and up to 1.1 eV off; no alloy or metallic compound was checked, and of magnetic compounds only two oxides, whose O vacancies were 0.3 and 0.9 eV too high."}, "notes": ["It is in a ferromagnetic supercell of 80 atoms that repeats every 10.2 Å.", "In the compound the chemical potential of Fe is at most its element's, and wherever it is lower, the vacancy costs less by as much.", "An element's sites are numbered in the order in which the structure lists them.", "The remaining notes are on the crystal's structure and ground state.", "r²SCAN can give a metal moments that are too large, or that the real one lacks, and can choose the wrong order."], "structure": {"cell": {"a": 5.549, "c": 10.262}, "sites": [["Fe", "4c", 0, 0, 0], ["Fe", "16l", 0.1682, 0.6682, 0.1381], ["Si", "4a", 0, 0, 0.25], ["B", "8h", 0.3825, 0.8825, 0]], "relaxed_in": "r²SCAN", "starting_structure": "a calculated one from the Materials Project"}, "values": {"formation_energy_with_its_atom_put_in_its_element_eV": 1.68, "the_same_with_no_atom_moved_eV": 1.99, "element_as": "ferromagnetic bcc Fe (space group Im-3m)", "change_of_net_moment_muB": -3.2}, "ground_state": {"method": "r²SCAN", "program": "dft", "energy_above_hull_meV_per_atom": 0, "magnetic_order": "ferromagnetic"}, "notes_on_the_results": {"notes": ["Of the sites that DFT relaxed, the cheapest is Fe2.", "Relaxing moves the nearest atoms: 3 B by 0.04 Å inwards on average; 2 Si by 0.20 Å inwards on average; 2 Fe by 0.03 Å inwards on average.", "A learned potential (PET-OMat) gave DFT its first guesses, and found no other low minimum by pushing the atoms around this vacancy. Also relaxed: Fe1, 0.12 eV higher (its largest move is Fe's 0.07 Å)."]}, "run_times": {"this_property": ["The learned potential PET-OMat, relaxations of a supercell with a vacancy (79 atoms, 2 defect positions): 51 s on 16 vCPUs (AMD EPYC).", "r²SCAN relaxation in a fixed cell, 3 runs (3×3×3 k-mesh, spin-polarised, 4 steps): from 50 s to 4.3 min (both of those: 79 atoms) on 16 vCPUs (AMD EPYC), summing to 9.3 min.", "r²SCAN single point, 4 runs (spin-polarised): from 34 s to 3.1 min (both of those: 79 atoms, 3×3×3 k-mesh) on 16 vCPUs (AMD EPYC), summing to 8.3 min.", "r²SCAN single point (16 atoms, 135 k-points, spin-polarised): 17 s on 4 vCPUs (AMD EPYC).", "r²SCAN single point (79 atoms, 192 k-points, spin-polarised): 9.7 min on 32 vCPUs (AMD EPYC).", "Together these used 10 vCPU-hours.", "Its runs, timed or not, include those on the perfect crystal, but not any shared ones behind its element's energy."]}}